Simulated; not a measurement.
{"formula": "Mg2Rh5InSi2", "space_group": "P4/mbm", "property": "electric field gradients and quadrupole couplings", "method": {"name": "r²SCAN", "program": "dft", "known_error": "In our tests on 74 crystals, 83 quadrupole couplings of various elements lay typically 10% from the measured ones, and within 25% four times in five, though small ones can be far off."}, "notes": ["The gradients are for atoms at rest. Vzz is the tensor's principal value of largest size. A coupling is the size of eQVzz/h, for the isotope's tabulated quadrupole moment Q (Stone, IAEA, INDC(NDS)-0833, 2021). A site's number counts its element's sites in the structure's order.", "Spin–orbit coupling is left out, which can move the gradients at and beside In. In our tests it moved some heavy elements' by next to nothing, and Bi's in Bi₂Se₃ by over half."], "caution": "Some of these results are doubtful; see the notes after them.", "structure": {"cell": {"a": 9.591, "c": 3.321}, "sites": [["Mg", "4g", 0.172, 0.672, 0], ["Rh", "2c", 0, 0.5, 0.5], ["Rh", "8j", 0.0735, 0.2122, 0.5], ["In", "2a", 0, 0, 0], ["Si", "4g", 0.3727, 0.8727, 0]], "relaxed_in": "r²SCAN", "starting_structure": "a calculated one from the Alexandria database"}, "values": {"sites": {"Mg": {"Vzz_1e21_V_per_m2": 0.64, "asymmetry": 0.89, "isotope": "25Mg", "quadrupole_coupling_size_MHz": 3.09, "highest_NQR_line_MHz": 0.832}, "Rh1": {"Vzz_1e21_V_per_m2": 6.43, "asymmetry": 0.49}, "Rh2": {"Vzz_1e21_V_per_m2": 5.37, "asymmetry": 0.48}, "In": {"Vzz_1e21_V_per_m2": 3.36, "asymmetry": 0.0, "Vzz_axis": "along c", "isotope": "115In", "quadrupole_coupling_size_MHz": 62.7, "highest_NQR_line_MHz": 10.4}, "Si": {"Vzz_1e21_V_per_m2": -2.48, "asymmetry": 0.61}}}, "ground_state": {"method": "r²SCAN", "program": "dft", "energy_above_hull_meV_per_atom": 6, "magnetic_order": "none"}, "notes_on_the_results": {"notes": ["By Löwdin's projections, In's p orbital along the axis of Vzz holds 0.69 electrons, and the two across it 0.83 each on average. These counts move charge from anions to cations, so they compare only between sites with like neighbours, and to about 0.03 electron. In our tests an imbalance of under 0.2 electron followed the gradient poorly.", "At Mg, Rh1, Rh2 and Si, a coarser mesh of k-points may change the gradient by up to a quarter, or by 0.04 × 10²¹ V/m² where it is small.", "Where the asymmetry is near 1, Vzz's sign and axis say little."]}, "run_times": {"this_property": ["r²SCAN single point with electric field gradients, 2 runs (20 atoms): 16 s (288 k-points) and 17 s (600 k-points) on 16 vCPUs (AMD EPYC).", "r²SCAN single point (20 atoms, 288 k-points): 19 s on 16 vCPUs (AMD EPYC).", "Together these used 14 vCPU-minutes."]}}